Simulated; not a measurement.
{"formula": "KOsH2Cl8", "space_group": "P-1", "property": "altermagnetism and spin splitting", "method": {"name": "r²SCAN+rVV10", "program": "dft", "known_error": "Its classing of a given order agreed with a second analysis for all 137 antiferromagnets in our tests, so it is as sure as the calculated order and structure."}, "notes": ["The values leave out spin–orbit coupling.", "The remaining notes are on the crystal's structure and ground state.", "Without a U, the gap in r²SCAN+rVV10 of a compound with moments on an open d shell can be several times too narrow.", "With spin–orbit coupling a gap in r²SCAN+rVV10 is usually too narrow, so it needn't be nearer the real one than the gap without.", "The magnetic orders were compared without spin–orbit coupling, which is strong on Os, and can change which is lowest.", "r²SCAN+rVV10 can choose the wrong magnetic order, or give one to a crystal that really has none."], "caution": "The crystal's structure or ground state is in some doubt; see the notes after the results.", "values": {"is_altermagnet": false, "largest_spin_moment_within_a_sphere_μB": 1.6}, "structure": {"cell": {"a": 6.13, "b": 7.307, "c": 6.286, "alpha": 86.89, "beta": 97.17, "gamma": 101.49}, "sites": [["K", "1a", 0, 0, 0], ["Os", "1e", 0.5, 0.5, 0], ["H", "2i", 0.3692, 0.8068, 0.6025], ["Cl", "2i", 0.2026, 0.8955, 0.5595], ["Cl", "2i", 0.1542, 0.4308, 0.8033], ["Cl", "2i", 0.4181, 0.7707, 0.1121], ["Cl", "2i", 0.3528, 0.3361, 0.2939]], "relaxed_in": "r²SCAN+rVV10", "starting_structure": "a calculated one from the Alexandria database"}, "ground_state": {"method": "r²SCAN+rVV10", "program": "dft", "energy_above_hull_meV_per_atom": 12, "magnetic_order": "antiferromagnetic"}, "notes_on_the_results": {"notes": ["In the calculated order, spins are opposed in all of the Os–Os pairs at 6.13 Å and in all at 6.29 Å. The real crystal's pattern can be another.", "It isn't an altermagnet, since a translation takes one spin's atoms to the other's, which makes the two spins' bands the same at every k-point. None of the orders that were searched is one.", "The remaining notes are on the crystal's structure and ground state.", "The crystal's relaxation moved far from the starting structure.", "The crystal's strongest bonds, judged by their lengths, formed layers before its relaxation, and now form a three-dimensional network."]}}